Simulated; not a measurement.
{"formula": "Ni2TiGa", "space_group": "P6_3/mmc", "property": "optical response and colour of a metal", "method": {"name": "r²SCAN", "program": "dft", "known_error": "In our tests on 21 metals, its reflectance near 633 nm missed the measured one by 4 percentage points in the median, but by 19 to 28 in copper, TiN and AuAl₂, and in an earlier test by 38 in VN."}, "notes": ["The spectrum is that of independent particles, without local fields or spin–orbit coupling. The free electrons' damping isn't calculated, but taken as 0.1 eV. The transitions between bands are smeared by 0.1 eV, and their lifetimes, which would smooth peaks and dips, are left out.", "A reflectance is a flat surface's at normal incidence, and the colour is that of its mirror reflection in daylight. They and ε are means over polarisations. The film is free-standing and has that mean ε, and the sunlight is AM1.5G. The sphere is far smaller than the wavelength, and a value for a range is a mean over photon energy.", "The lowest plasmon is taken as the first energy at which ε₁ rises through zero with an ε₂ under 2, or under 5 if that zero is sharp. The strongest peak of energy loss can lie far higher. Over 8 eV ε₁ often grazes zero, so the plasmon can be many eV wide, and another zero could have counted. Its energy hasn't been tested against measurement."], "structure": {"cell": {"a": 3.975, "c": 7.606}, "sites": [["Ni", "4f", "1/3", "2/3", 0.5869], ["Ti", "2c", "1/3", "2/3", 0.25], ["Ga", "2a", 0, 0, 0]], "relaxed_in": "r²SCAN", "starting_structure": "a calculated one from the Alexandria database"}, "values": {"unscreened_plasma_energy_of_free_electrons_eV": 4.07, "least_unscreened_plasma_energy_over_polarisations_eV": 3.19, "polarisation_of_plasmon_and_onset": "across c", "lowest_plasmon_eV": 15.12, "interband_onset_eV": null, "reflectance_percent": {"450 nm": 53, "550 nm": 57, "633 nm": 55, "650 nm": 54}, "permittivity_at_633_nm": {"ε1": 13, "ε2": 29}, "interband_ε2": {"0.5 eV": 17, "0.75 eV": 20, "1 eV": 32, "1.25 eV": 17, "1.5 eV": 16, "2 eV": 29, "3 eV": 22, "5 eV": 6.4}, "colour_CIELAB": {"L*": 80, "a*": -1, "b*": 2, "C*": 2}, "sunlight_absorbed_by_an_opaque_piece_percent": 46, "daylight_through_a_10_nm_film_percent": 16, "width_of_hyperbolic_range_eV": 0.0, "absorption_of_a_small_sphere_in_water_um2_per_um3": {"400 to 700 nm": 10, "700 to 1350 nm": 4.8}, "mean_interband_ε2_from_800_to_2500_nm": 21}, "ground_state": {"method": "r²SCAN", "program": "dft", "energy_above_hull_meV_per_atom": 34, "magnetic_order": "none"}, "notes_on_the_results": {"notes": ["The free electrons' plasma energy is 4.07 eV (4.5 across c and 3.2 along c). The plasmon is given for light polarised across c, where the crystal conducts best. That polarisation's ε₁ first rises through zero at 0.75 eV, but with an ε₂ of 28 that is too damped to count as a plasmon. The lowest zero that is sharp, or has little loss, is the plasmon at 15.12 eV.", "Up to 8 eV, the mean ε₂ of the transitions between bands has local peaks of 34 at 1.0 eV and 30 at 2.1 eV. For light polarised across c, the ε₂ of the transitions between bands is already over 1 at 0.3 eV, the lowest energy that is looked at, so no onset is given. A clear window, in which it stays under 1 just above the plasmon, is looked for only where the plasmon lies under 5 eV.", "Between 0.5 and 5 eV, a small sphere of it in water absorbs with its most prominent peak at 1.27 eV, where its cross-section for each volume is 6.6 μm² per μm³ and ε is 1.5 + 16i for the polarisation that absorbs most. By 5 eV that cross-section has risen further, to 81. The sphere's plasmon needs ε₁ near −3.5 and a small ε₂.", "From 2.24 eV to 2.66 eV, ε₁ is negative for one polarisation and positive for another, and that is the widest of several such stretches. But to count as hyperbolic it has to be larger in size than ε₂ in both, and no such range is 0.05 eV wide. Within that stretch it comes nearest at 2.48 eV, where ε is −3.7 + 22i across c and 13 + 23i along c.", "The remaining notes are on the crystal's structure and ground state.", "The crystal lies 34 meV per atom above another structure of this formula, a measured one (COD 1522461) in space group Fm-3m."]}, "run_times": {"this_property": ["r²SCAN single point with independent-particle optics (8 atoms, 726 k-points, 126 bands, k·p interpolation between the k-points): 79 s on 4 vCPUs (AMD EPYC)."]}}